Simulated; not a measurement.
{"formula": "NiRh4Zn", "space_group": "C2/m", "property": "plasma frequency and Fermi velocity", "method": {"name": "r²SCAN", "program": "The DFT code and BoltzTraP2 26.3.1", "known_error": "In our tests on 28 metals, its plasma frequencies missed the measured ones by 13% in the median and were mostly too high, most of all in the magnets Fe and FeSn, at 1.7 and 2.6 times the measured."}, "notes": ["BoltzTraP2 interpolated the bands from 16422 irreducible k-points. The sums over the Fermi surface are at 300 K, without spin–orbit coupling. The plasma frequency is Drude's, unscreened. All electrons are taken to have one mean free path λ, which isn't calculated. Correlations that make electrons heavier are left out.", "These are the figures of the magnetic order that is given, and can change much with that order.", "The remaining notes are on the crystal's structure and ground state.", "r²SCAN can give a metal moments that are too large, or that the real one lacks, and can choose the wrong order."], "values": {"plasma_frequency_eV": 4.33, "rms_fermi_velocity_1e5_m_per_s": 2.71, "resistivity_times_mean_free_path_1e-16_ohm_m2": 8.4, "lowest_plasma_frequency_eV": 3.5, "highest_plasma_frequency_eV": 5.25, "resistivity_times_mean_free_path_along_best_axis_1e-16_ohm_m2": 6.18, "resistivity_times_mean_free_path_along_worst_axis_1e-16_ohm_m2": 11.4, "spin_polarisation_of_current_percent": -3}, "structure": {"cell": {"a": 4.59, "b": 7.928, "c": 4.588, "beta": 108.26}, "sites": [["Ni", "2a", 0, 0, 0], ["Rh", "4g", 0, 0.334, 0], ["Rh", "4h", 0, 0.1639, 0.5], ["Zn", "2d", 0, 0.5, 0.5]], "relaxed_in": "r²SCAN", "starting_structure": "a calculated one from the Alexandria database"}, "ground_state": {"method": "r²SCAN", "program": "dft", "energy_above_hull_meV_per_atom": 72, "magnetic_order": "ferromagnetic"}, "notes_on_the_results": {"notes": ["The plasma frequency is 5.25 eV along [101], 4.04 along [10−1] and 3.50 along b, with a root mean square of 4.33.", "The resistivity times λ is 6.18 × 10⁻¹⁶ Ω m² along [101], 9.31 along [10−1] and 11.4 along b, with a harmonic mean of 8.40.", "The mean plasma frequency is 3.02 eV for the majority spin and 3.10 eV for the minority spin, which add in squares. In these sums the two spins have 0.83 and 0.45 states per eV and atom, with root-mean-square velocities of 2.36 and 3.27 × 10⁵ m/s. With one relaxation time, the current's spin polarisation is 3%, in favour of the minority spin."]}, "run_times": {"this_property": ["r²SCAN single point with band energies, 41 runs (6 atoms, 1,280 k-points, spin-polarised): from 19 s (bands at 282 k-points) to 1.7 min (bands at 714 k-points) on 16 vCPUs, summing to 28 min.", "BoltzTraP2, band interpolation and Boltzmann transport, 3 runs (6 atoms, 15 bands): from 20 s (282 irreducible k-points) to 29 s (1,841 irreducible k-points) on 4 vCPUs (Intel Xeon), summing to 75 s.", "BoltzTraP2, band interpolation and Boltzmann transport, 2 runs (6 atoms, 15 bands): 1.7 min (5,700 irreducible k-points) and 15 min (16,422 irreducible k-points) on 32 vCPUs.", "Together these used 16 vCPU-hours."]}}